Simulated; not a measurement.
{"formula": "BaCa5Au6", "space_group": "P2/m", "property": "orbital make-up of the electronic states", "method": {"name": "r²SCAN, with Löwdin's projections of the states", "program": "our DFT code", "known_error": "In our tests on 61 crystals, our DFT code and VASP agreed within 0.05 eV on a centre and 1 point on a share nine times in ten, but another choice of orbitals often changes a share by 10 to 60% of itself, and typically moves a centre by 0.1 eV, or by 0.3 for an early metal's d and 0.7 for a metal's p."}, "notes": ["Our DFT code projects the states on free atoms' orbitals, made orthogonal by Löwdin's method, and our own script averages over energy, so counts and shares are approximate.", "A shell's centre is the mean energy of the middle 80% of its filled states, over all its element's atoms, and its marks are the means around their 10% and 90% points. Its count includes its share of the bonds, so a formally empty shell has one too.", "Energies are from the Fermi level, and states are counted down to −12 eV, or −17 for Ba 5p. A shell may have gaps between its marks, so its centre is a mean and needn't be a level. Weight in a distant band can pull a mark far out, and the centre too.", "Densities of states are of both spins, and are converged to about 5%, except beside narrow peaks and in dips. Those at the Fermi level are averaged over about 0.1 eV, so beside a steep edge they take in its tail.", "The empty d shells of Ba and Ca are projected on for the shares, and not for the counts.", "The d shells of Ba and Ca are wide enough to take in part of the neighbours' states, so their weight at the Fermi level can be too high.", "These states are calculated without spin–orbit coupling, which would split Au 5d and Ba 5p."], "caution": "Some of these results are doubtful; see the notes after them.", "structure": {"cell": {"a": 5.205, "b": 7.324, "c": 8.225, "beta": 108.1}, "sites": [["Ba", "1a", 0, 0, 0], ["Ca", "1b", 0, 0.5, 0], ["Ca", "2m", 0.3303, 0, 0.6605], ["Ca", "2n", 0.3334, 0.5, 0.6666], ["Au", "2j", 0.5, 0.2754, 0], ["Au", "4o", 0.1736, 0.2617, 0.3482]], "relaxed_in": "r²SCAN", "starting_structure": "a calculated one from the Alexandria database"}, "values": {"filled_shells": {"Ba 5p": {"electrons_per_atom": 6.0, "centre_eV": -13.95, "lower_mark_eV": -14.0, "upper_mark_eV": -13.4}, "Au 5d": {"electrons_per_atom": 9.8, "centre_eV": -4.71, "lower_mark_eV": -5.2, "upper_mark_eV": -4.1}}, "states_at_the_fermi_level_per_eV_per_atom": 0.62, "mean_states_per_eV_per_atom_in_ranges_from_the_fermi_level": {"−1.5 to 0 eV": 0.31, "−0.3 to 0 eV": 0.6, "0 to 0.3 eV": 0.64, "0 to 1.5 eV": 0.58}, "shares_at_the_fermi_level_percent": {"Ca 3d": 39, "Ba 5d": 14, "Au 5d": 4, "the rest": 42}, "states_at_the_fermi_level_per_eV_per_atom_of_its_element": {"Ba 5d": 1.06, "Ca 3d": 0.58, "Au 5d": 0.049}}, "ground_state": {"method": "r²SCAN", "program": "our DFT code", "energy_above_hull_meV_per_atom": 61, "magnetic_order": "none"}, "notes_on_the_results": {"notes": ["Within 1.5 eV of the Fermi level the density of states, per eV and atom and averaged over about 0.1 eV, is highest (0.65) at +0.05 eV. Within 1.5 eV of the Fermi level it is lowest (0.11) at the lower end of that range.", "The rest of the states lies in shells that aren't named, such as most elements' outer s, or in no orbital, as between the atoms. At the Fermi level it is so large that the named shells are a poor description. Most metals' empty p shells aren't projected on, so their neighbours' counts and shares take in part of that weight.", "The remaining notes are on the crystal's structure and ground state.", "The crystal's structure is within 0.1 Å of space group Cmmm."]}, "run_times": {"this_property": ["Our DFT code, r²SCAN single point with density of states, 2 runs (12 atoms, 175 k-points, 1,053-point k-mesh for the density of states): 51 to 57 s each on 16 vCPUs (AMD EPYC).", "Of these, the runs added for the analysis of the shells (methods run: r²SCAN) used 14 vCPU-minutes.", "Of these, the runs added for the analysis of the Fermi level (methods run: r²SCAN) used 15 vCPU-minutes.", "A calculation may also rest on runs that weren't added for it."]}}